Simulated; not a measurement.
{"formula": "Ca5Ge2Bi", "space_group": "I4/mcm", "property": "orbital make-up of the electronic states", "method": {"name": "r²SCAN, with Löwdin's projections of the states", "program": "our DFT code", "known_error": "In our tests on 61 crystals, our DFT code and VASP agreed within 0.05 eV on a centre and 1 point on a share nine times in ten, but another choice of orbitals often changes a share by 10 to 60% of itself, and typically moves a centre by 0.1 eV, or by 0.3 for an early metal's d and 0.7 for a metal's p."}, "notes": ["Our DFT code projects the states on free atoms' orbitals, made orthogonal by Löwdin's method, and our own script averages over energy, so counts and shares are approximate.", "A shell's centre is the mean energy of the middle 80% of its filled states, over all its element's atoms, and its marks are the means around their 10% and 90% points. Its count includes its share of the bonds, so a formally empty shell has one too.", "Energies are from the valence-band top, and states are counted down to −17 eV. A shell may have gaps between its marks, so its centre is a mean and needn't be a level. Weight in a distant band can pull a mark far out, and the centre too.", "The shares of the highest filled and the lowest empty state are means over any states that are degenerate with them. Those within 0.3 eV can differ, since a flatter band nearby can outweigh that state.", "The rest of the states lies in shells that aren't named, such as most elements' outer s, or in no orbital, as between the atoms. Most metals' empty p shells aren't projected on, so their neighbours' counts and shares take in part of that weight.", "The empty d shell of Ca is projected on for the shares, and not for the counts.", "The d shell of Ca is wide enough to take in part of the neighbours' states, so its weight in the filled states can be too high.", "These states are calculated without spin–orbit coupling, which would split Bi 6p.", "The remaining notes are on the crystal's structure and ground state.", "Without spin–orbit coupling, the gap in r²SCAN of a compound of Pb, Bi or Po can be far wider than the real one, as it is in PbTe and Bi₂Te₃.", "r²SCAN can choose the wrong magnetic order, or give one to a crystal that really has none."], "caution": "The crystal's structure or ground state is in some doubt; see the notes after the results.", "structure": {"cell": {"a": 7.85, "c": 14.911}, "sites": [["Ca", "4c", 0, 0, 0], ["Ca", "16l", 0.1676, 0.6676, 0.1384], ["Ge", "8h", 0.3796, 0.8796, 0], ["Bi", "4a", 0, 0, 0.25]], "relaxed_in": "r²SCAN", "starting_structure": "a calculated one from the Alexandria database"}, "values": {"filled_shells": {"Ge 4s": {"electrons_per_atom": 1.7, "centre_eV": -8.17, "lower_mark_eV": -9.4, "upper_mark_eV": -5.9}, "Ge 4p": {"electrons_per_atom": 4.1, "centre_eV": -1.88, "lower_mark_eV": -3.8, "upper_mark_eV": -0.8}, "Bi 6s": {"electrons_per_atom": 1.8, "centre_eV": -11.01, "lower_mark_eV": -11.1, "upper_mark_eV": -10.1}, "Bi 6p": {"electrons_per_atom": 4.9, "centre_eV": -2.5, "lower_mark_eV": -3.5, "upper_mark_eV": -1.5}}, "shares_within_0.3_eV_of_the_valence_band_top_percent": {"Ca 3d": 54, "Ge 4p": 11, "Bi 6p": 5, "the rest": 29}, "shares_within_0.3_eV_of_the_conduction_band_bottom_percent": {"Ca 3d": 60, "Ge 4p": 8, "Bi 6p": 3, "Ge 4s": 2, "Bi 6s": 1, "the rest": 26}, "shares_of_the_highest_filled_state_percent": {"Ca 3d": 54, "Ge 4p": 15, "Bi 6p": 2, "Bi 6s": 1, "the rest": 28}, "shares_of_the_lowest_empty_state_percent": {"Ca 3d": 74, "Ge 4p": 3, "Ge 4s": 1, "the rest": 22}}, "ground_state": {"method": "r²SCAN", "program": "our DFT code", "energy_above_hull_meV_per_atom": 0, "magnetic_order": "antiferromagnetic"}, "notes_on_the_results": {"notes": ["The remaining notes are on the crystal's structure and ground state.", "Each spin is spread over several atoms or lies between them. The spin density's absolute value adds up to 0.83 μB per formula unit, and the moments within atomic spheres, without their signs, to 0.16. The state that counts as parallel spins has a net moment of 0.96 μB per formula unit.", "The ground state's band edges weren't searched for again with spin–orbit coupling, so its gap with that may be too wide."]}, "run_times": {"this_property": ["Our DFT code, r²SCAN single point with density of states, 2 runs (32 atoms, 48 k-points, 245-point k-mesh for the density of states, spin-polarised): 12 to 15 min each on 16 vCPUs (Intel Xeon).", "Of these, the runs added for the analysis of the shells (methods run: r²SCAN) used 3.1 vCPU-hours.", "A calculation may also rest on runs that weren't added for it."]}}